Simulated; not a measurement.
{"formula": "CuTeBr", "space_group": "P2_1/c", "property": "one free layer's structure and bands, and the energy to peel it off the crystal", "method": {"name": "r²SCAN+rVV10, with HSE06 for the gap that is marked so", "program": "dft", "known_error": "In our tests its exfoliation energies lay within the wide scatter of measurements for three crystals and 35% under the one measurement for a fourth, the gaps of 11 monolayers were on average a fifth narrower than tunnelling spectra give on a substrate (which itself narrows them), and the ionisation energies of three dichalcogenides were within 0.15 eV of the usual values on a substrate, so that with the narrow gaps their affinities came out 0.4 to 0.6 eV too large, while wide-gap BN's ionisation energy was 1.5 eV too small. Those tests were all without HSE06."}, "notes": ["X lies along the layer's a, and Y along its b.", "The layer's other figures leave out spin–orbit coupling.", "The shortest contact between the crystal's layers is Br–Br.", "The layer was relaxed with about 14 Å of vacuum between its images, keeping its symmetry, and wasn't tested for distortions or unstable vibrations. Its cell is converged to about 0.3% by its stress, with any steps made between relaxations in fixed cells.", "The space group and the ground state are the bulk crystal's, as are the sizes of the errors in the later notes, though their warnings about the method hold for the layer too.", "The remaining notes are on the crystal's structure and ground state.", "r²SCAN binds monovalent Cu in halides too weakly against divalent Cu and the metal, by 0.3 to 0.5 eV for each Cu atom in our tests against measurement. So it makes the real CuCl, CuBr and CuI unstable, and halides with less Cu too stable.", "r²SCAN+rVV10 puts Cu's and Ag's filled d levels too high, so such a compound's gap is typically 1 to 2 eV too narrow, and can close."], "caution": "Some of these results are doubtful; see the notes after them.", "structure": {"free_layer": {"layer_group_in_its_standard_setting": "p2_1/b11", "cell": {"a": 6.557, "b": 7.368, "gamma": 90.0}, "columns": ["element", "x", "y", "height_Å"], "atoms": [["Cu", 0.2498, 0.1683, -0.577], ["Cu", 0.7498, 0.3317, -0.577], ["Cu", 0.2502, 0.6683, 0.577], ["Cu", 0.7502, 0.8317, 0.577], ["Te", 0.0507, 0.8734, -1.018], ["Te", 0.5507, 0.6266, -1.018], ["Te", 0.4493, 0.3734, 1.018], ["Te", 0.9493, 0.1266, 1.018], ["Br", 0.0167, 0.4052, -2.07], ["Br", 0.5167, 0.0948, -2.07], ["Br", 0.4833, 0.9052, 2.07], ["Br", 0.9833, 0.5948, 2.07]], "relaxed_in": "r²SCAN+rVV10"}, "bulk_crystal": {"cell": {"a": 6.846, "b": 7.403, "c": 6.628, "beta": 107.29}, "sites": [["Cu", "4e", 0.0719, 0.1666, 0.2706], ["Te", "4e", 0.1626, 0.6204, -0.0022], ["Br", "4e", 0.3054, 0.0996, 0.0813]], "relaxed_in": "r²SCAN+rVV10", "starting_structure": "a calculated one from the Alexandria database"}}, "values": {"exfoliation_energy_meV_per_Å2": 16.1, "exfoliation_energy_meV_per_atom": 66, "layer_band_gap_eV": 0.93, "layer_gap_is_direct": null, "layer_least_direct_gap_eV": 0.98, "layer_least_direct_gap_at": "a point 0.8 of the way from Γ to Y", "layer_band_gap_hse06_eV": 1.35, "layer_band_gap_with_spin_orbit_eV": 0.9, "layer_ionisation_energy_eV": 6.31, "layer_electron_affinity_eV": 5.38, "layer_magnetic_order": "none", "layer_thickness_between_outermost_nuclei_Å": 4.14, "layer_strain_when_freed_percent": {"least": -1.1, "greatest": -0.5}, "layer_spacing_in_the_crystal_Å": 6.54, "shortest_contact_between_layers_Å": 3.49}, "ground_state": {"method": "r²SCAN+rVV10", "program": "dft", "energy_above_hull_meV_per_atom": 8, "magnetic_order": "none"}, "notes_on_the_results": {"notes": ["The layer's gap comes out indirect, with its valence top at a point 0.2 of the way from Γ to Y and its conduction bottom at a point 0.8 of the way from Γ to Y, but by under 0.1 eV, too little for the method to settle.", "In HSE06, by the DFT code, at the same positions and without spin–orbit coupling, the layer's gap is 1.35 eV, direct or nearly so. The crystal's gap in HSE06 is 1.01 eV.", "In the DFT code's r²SCAN+rVV10, the layer's gap is 0.90 eV with spin–orbit coupling and 0.93 eV without."]}, "run_times": {"this_property": ["r²SCAN+rVV10 single point, 10 runs (12 atoms, 150 k-points): 9 to 40 s each on 16 vCPUs (Intel Xeon), summing to 3.1 min.", "r²SCAN+rVV10 single point, 3 runs (12 atoms): from 22 s to 32 s (both of those: 25 k-points, cell with vacuum) on 4 vCPUs (Intel Xeon), summing to 76 s.", "r²SCAN+rVV10 relaxation in a fixed cell, 4 runs (12 atoms, 25 k-points, cell with vacuum): from 9 s to 20 s (both of those: 5 steps) on 16 vCPUs, summing to 55 s.", "r²SCAN+rVV10 single point with band energies, 4 runs (12 atoms, 25 k-points, cell with vacuum): from 18 s (bands at 36 k-points) to 40 s (bands at 81 k-points) on 16 vCPUs (Intel Xeon), summing to 2.0 min.", "HSE06 single point with band energies (12 atoms, 12 k-points, bands at 4 k-points, cell with vacuum): 38 s on 32 vCPUs (Intel Xeon).", "HSE06 single point with band energies (12 atoms, 48 k-points, bands at 5 k-points): 22 s on 16 vCPUs (AMD EPYC).", "HSE06 single point (12 atoms, 12 k-points, cell with vacuum): 28 s on 32 vCPUs (Intel Xeon).", "HSE06 single point (12 atoms, 48 k-points): 51 s on 16 vCPUs (Intel Xeon).", "r²SCAN+rVV10+SOC single point with band energies (12 atoms, 18 k-points, bands at 15 k-points): 33 s on 16 vCPUs (Intel Xeon).", "Together these used 2.7 vCPU-hours."]}}